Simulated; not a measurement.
{"formula": "K2GaAlSe4", "space_group": "I-4", "property": "band gap", "method": {"name": "HSE06, without phonons or spin–orbit coupling, but for the values that name the coupling", "program": "dft", "known_error": "In our tests on 150 semiconductors to which it gave 1 to 4 eV, HSE06 missed the measured gap by 0.3 eV on average, and was up to about 1 eV too narrow in ionic ones."}, "values": {"band_gap_eV": 3.22, "gap_type": "direct", "valence_top_at": "Γ", "conduction_bottom_at": "Γ", "least_direct_gap_eV": 3.22, "band_gap_with_spin_orbit_eV": 3.18}, "structure": {"cell": {"a": 7.24, "c": 8.533}, "sites": [["K", "2a", 0, 0, 0], ["K", "2c", 0, 0.5, 0.25], ["Ga", "2b", 0, 0, 0.5], ["Al", "2d", 0, 0.5, 0.75], ["Se", "8g", 0.1602, 0.2497, 0.6283]], "relaxed_in": "r²SCAN+rVV10", "starting_structure": "a calculated one from the Alexandria database"}, "ground_state": {"method": "r²SCAN+rVV10", "program": "dft", "energy_above_hull_meV_per_atom": 51, "band_gap_eV": 2.79, "magnetic_order": "none"}, "notes_on_the_results": {"notes": ["The gap with spin–orbit coupling is HSE06's, less the 0.04 eV that the coupling takes from the gap in r²SCAN on this structure."]}, "run_times": {"this_property": ["HSE06 single point with band energies (8 atoms, 4×4×4 k-mesh, bands at 1 k-point): 11 s on 16 vCPUs (AMD EPYC).", "r²SCAN single point, 2 runs (8 atoms): 12 s (4×4×4 k-mesh) and 17 s (192 k-points) on 4 vCPUs (Intel Xeon).", "r²SCAN single point with band energies, 2 runs (8 atoms, 4×4×4 k-mesh): 10 s (bands at 3 k-points) and 11 s (bands at 42 k-points) on 4 vCPUs.", "r²SCAN+SOC single point with band energies (8 atoms, 4×4×4 k-mesh, with a search for the band edges over many further k-points): 20 s on 16 vCPUs (Intel Xeon).", "Together these used 12 vCPU-minutes.", "Of these, the runs added for a study of the band edges with spin–orbit coupling (methods run: r²SCAN, r²SCAN+SOC) used 8.7 vCPU-minutes.", "A calculation may also rest on runs that weren't added for it."]}}